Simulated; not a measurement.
{"fragment": "SiH3SiH2SiH2", "formula": "Si3H7", "covered_by": "CO*, 9 in the cell, or 7.8 a nm²", "face": "NiSi₂(111)", "about": "Part of a network of reactions for the thermal atomic layer deposition of NiSi2 on itself. The slab was cut from the crystal at rev-vdW-DF2's lattice (a = 5.437 Å), and is 10.9 Å thick, with its lowest 50% of atoms held and Si outermost. In rev-vdW-DF2 it had the lowest surface energy of 18 endings of 9 low-index faces that aren't polar, each in its smallest cell, at chemical potentials midway between those of the film's equilibria with its two neighbouring solids. In rev-vdW-DF2's tests of this slab with Cl, CO and an adatom, a finer k-mesh than the energies' moved an energy of adsorption by up to 0.02 eV (2.5%), a wider cell (where the site was the same) by 0.009 eV (1.1%), and more held layers by 0.01 eV (1.2%), where the percentages are of those energies' mean size.", "method": "Plane-wave PAW DFT in our DFT code. rev-vdW-DF2 made the structures and vibrations, from starts that learned potentials proposed, and r²SCAN+rVV10, optB88-vdW and RPBE are single points on those structures. optB88-vdW is close kin to rev-vdW-DF2, so their agreement shows little. RPBE has no dispersion, so it binds large fragments too weakly, to the slab and to each other. A star marks what is adsorbed. Energies are electronic, with no zero-point energy unless they say so. PET-MAD ran with D3 dispersion. The slab is Ni36Si72, with its lowest 54 atoms held, in a cell of 1.15 nm² by 30 Å, with a dipole correction. Its k-mesh is 2×2 shifted for structures and 3×3 shifted for energies, which are extrapolated from a Gaussian smearing of 0.2 eV. Each energy had a search for lower electronic states. rev-vdW-DF2's also tested for a magnet, and the other methods have spin only where it found one. In a bond or a structure the slab's atoms are marked (s) and the layer's (l), and z is from the slab's highest atom under the layer alone. Atoms count as bonded within 1.22 times the sum of their covalent radii plus 0.1 Å, and hollows of different stacking aren't told apart. Wavenumbers are with the slab held still, so by the reduced mass the stretch of a bond to one of its atoms is too low, by up to about half where that atom is much the lighter. The layer is held still too, so the stretch of a heavy atom's bond to one of its light atoms can be several times too low. The layer's copies are spectators, and whatever the equation names is added to them. Every structure has that same count, which stay whole on the slab but are arranged anew, and its energy is taken against the layer alone, as its own search arranged it, which needn't be the lowest way. What is added can squeeze the spectators into the rest of a small cell, which can cost more than on a wide face at this coverage. Only a metal atom that is added, bare or in a complex, may bond to spectators, and not if one of its ligands is their like. Any other bond to one counts as another species, and so as another step. Whether such a layer would form, or last at a process's temperature, isn't tested here.", "the_layer_alone_in_rev-vdW-DF2": {"copies_by_their_bonds": {"C to 1 Si": 5, "C to 1 Ni and 1 Si": 4}}, "known_errors": ["Against 9 binding energies of H, O and small molecules on Ru, Rh and Ir, derived from measurements, the mean absolute error was 0.33 eV (29% of the mean size) in rev-vdW-DF2, 0.49 (43%) in r²SCAN+rVV10, 0.33 (29%) in optB88-vdW and 0.29 (25%) in RPBE. In rev-vdW-DF2, all of them were too strong. RPBE's error is mostly that of NH₃ and two alkanes, which it binds too weakly or not at all. In rev-vdW-DF2, 7 differences between them of over 0.2 eV (0.61 on average) were 25% off, and 100% had the right sign. So rev-vdW-DF2 missed our pass mark (0.2 eV and 25%, with differences under 50% off and 85% right in sign). Trends between faces are barely tested. No measured case had a halogen, a precursor or a large ligand, or was on Mo or a compound.", "That check is of clean faces. Among spectators only two values were checked, water's binding among O on Ru and CO's barrier to burning among O on Rh (with 0.44 of a layer, against the measured 0.5), and the mean absolute error was 0.18 eV (20% of the mean size) in rev-vdW-DF2, 0.33 (37%) in r²SCAN+rVV10, 0.18 (21%) in optB88-vdW and 0.27 (30%) in RPBE. These are too few for a pass.", "A lower arrangement may exist. A fragment that is no step's reactant has seldom had such a start.", "Of 161 random states and tops on covered faces, a search twice as long from another seed found one lower by over 0.1 eV for 29 (18%), by 1.12 eV at most, and only a higher one for 25. It found one for 1 of the 2 that had none.", "In 14 random cases with no spin in the narrower cells, VASP's r²SCAN+rVV10 gave the saddles' heights over their two ends within 0.008 eV of this program's on average (1.0% of their mean size), and 0.04 eV at worst."], "search": "The learned potential PET-MAD relaxed 121 starts, and then 64 changes to the lowest. Some were set aside, as two spectators came within bonding distance (67 starts); it bonded to a spectator (8 starts). Another learned potential relaxed the lowest again. DFT relaxed 3 of the proposed structures.", "reaction": "3 SiH4(g) → SiH3SiH2SiH2* + 2.5 H2(g)", "its_energy_eV": {"covered": {"rev-vdW-DF2": -0.69, "r²SCAN+rVV10": -0.77, "optB88-vdW": -0.83, "RPBE": 0.62, "range": "1.45 eV, 199% of their mean size (0.14 eV without RPBE)", "signs": "differ, but only by RPBE's"}, "clean": {"rev-vdW-DF2": -0.8, "r²SCAN+rVV10": -0.85, "optB88-vdW": -0.84, "RPBE": 0.06}}, "rise_from_the_clean_face_eV": {"rev-vdW-DF2": 0.12, "r²SCAN+rVV10": 0.09, "optB88-vdW": 0.01, "RPBE": 0.55, "range": "0.54 eV, 281% of their mean size (0.11 eV without RPBE)", "signs": "too near zero to tell"}, "in_rev-vdW-DF2": {"bonded": "Si to 1 Si", "bonded_on_the_clean_face": "Si to 1 Si", "bonds_to_the_slab_Å": {"Si1–Si(s)": [2.36]}, "own_bonds_Å": {"Si1–H2": 1.49, "Si1–H3": 1.49, "Si1–Si4": 2.35, "Si4–H5": 1.5, "Si4–H6": 1.5, "Si4–Si7": 2.35, "Si7–H8": 1.49, "Si7–H9": 1.49, "Si7–H10": 1.5}, "bader_charge_e": 0.2, "bader_charges_e": {"Si1": 1.35, "Si4": 1.29, "Si7": 2.0}, "work_function_eV": {"the_layer_alone": 5.31, "with_it": 4.99}, "wavenumbers_cm-1": "48 70 80 104 118 166 240 265 351 403 414 437 487 497 600 623 656 712 838 886 908 911 916 2092 2110 2143 2153 2169 2172 2196", "to_the_nearest_spectators_Å": ["H3–O(l) 2.39", "H2–O(l) 2.63", "H3–C(l) 2.74"], "structure_Å": "Si1 0.00 0.00 2.07; H2 -0.06 1.35 2.71; H3 -1.37 -0.58 2.20; Si4 1.47 -1.47 3.16; H5 2.15 -0.79 4.30; H6 2.53 -1.92 2.19; Si7 0.08 -3.24 3.83; H8 0.78 -4.33 4.58; H9 -1.00 -2.66 4.68; H10 -0.55 -3.81 2.60; Si(s) 0.28 0.15 -0.26; O(l) -3.14 -2.18 2.04; O(l) -0.88 3.84 2.55; C(l) -3.66 0.70 1.42"}, "doubts": ["Some of these results are doubtful; see the notes after them."], "notes_on_the_results": {"doubts": ["In rev-vdW-DF2 1 of 3 starts of SiH3SiH2SiH2* didn't stay as they were. The lowest of those bonded to a spectator, or changed or pushed off one, 0.37 eV below the given state, which may be short-lived.", "In rev-vdW-DF2 1 of 6 starts of SiH3SiH2SiH2* on the clean face didn't stay as they were. The lowest of those became SiH2SiH2* + SiH3*, 0.05 eV above the given state, which may be short-lived.", "The layer itself may not last. In rev-vdW-DF2 a structure of it in which two copies came within bonding distance lay 0.56 eV lower, and was set aside."]}, "run_times": ["a search for a fragment's layers with the learned potential PET-MAD (144 atoms): 4,482 s on 16 vCPUs (AMD EPYC).", "anneals by molecular dynamics, and relaxations with a learned potential, and not DFT (126 atoms): 130 s on one shared H100.", "relaxations with a learned potential, and not DFT, 2 runs (126 to 136 atoms): 2 s each on one shared H100.", "rev-vdW-DF2 relaxation of a slab in our DFT code, 8 runs (126 to 136 atoms): 214 to 413 s each on 16 vCPUs (AMD EPYC, Intel Xeon).", "rev-vdW-DF2 single point on a slab in our DFT code, with a search for lower electronic states, 4 runs (126 to 136 atoms): 54 to 669 s each on 16 vCPUs (AMD EPYC, Intel Xeon).", "a search for a fragment's poses with the learned potential PET-MAD (118 atoms): 439 s on 16 vCPUs (AMD EPYC).", "a search for a fragment's poses among spectators with the learned potential PET-MAD (136 atoms): 1,389 s on 16 vCPUs (AMD EPYC).", "r²SCAN+rVV10 single point on a slab in our DFT code, with a search for lower electronic states, 2 runs (126 to 136 atoms): 183 to 475 s each on 16 vCPUs (AMD EPYC, Intel Xeon).", "optB88-vdW single point on a slab in our DFT code, with a search for lower electronic states, 2 runs (126 to 136 atoms): 119 to 225 s each on 16 vCPUs (Intel Xeon).", "RPBE single point on a slab in our DFT code, with a search for lower electronic states, 2 runs (126 to 136 atoms): 86 to 95 s each on 16 vCPUs (AMD EPYC, Intel Xeon).", "rev-vdW-DF2 force constants of an adsorbate by finite differences in our DFT code, 2 runs (136 atoms): 627 to 731 s each on 16 vCPUs (AMD EPYC, Intel Xeon)."]}